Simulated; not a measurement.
{"formula": "AlSbO4", "space_group": "I4_1md", "property": "surface energy and band edges", "of": {"face": "(1 0 0)", "termination": "O, with AlSbO2 at 1.25 Å beneath it as cut"}, "method": {"name": "r²SCAN on a slab, with HSE06 for the band edges that are marked so", "program": "dft", "known_error": "In our tests on ten faces, ionisation energies were on average 0.4 eV off in HSE06 and 0.8 in r²SCAN, and up to 1.1 and 1.7 too low (MgO), and seven faces' affinities 0.3 and 0.4 eV off on average, and up to 0.9 and 1.2; the surface energy is untested."}, "notes": ["The band edges are the crystal's own, and leave out the face's states in the gap.", "The cut breaks 5.2 Al–O (1.94 Å) and 5.2 Sb–O (1.99 Å) bonds per nm², for the two new faces together.", "The slab is bare and stoichiometric. A learned potential (PET-OMat) chose its cut and starting positions, from which r²SCAN relaxed it, with its middle held. A reconstruction may have been missed.", "The values leave out spin–orbit coupling.", "The remaining notes are on the crystal's structure and ground state.", "The gap in r²SCAN is typically 20 to 30% too narrow, by our tests."], "caution": "Some of these results are doubtful; see the notes after them.", "structure": {"cell": {"a": 6.418, "c": 5.952}, "sites": [["Al", "4a", 0, 0, 0], ["Sb", "4a", 0, 0, 0.4858], ["O", "8b", 0, 0.1903, 0.75], ["O", "8b", 0, 0.1986, 0.2375]], "relaxed_in": "r²SCAN", "starting_structure": "a calculated one from the Open Quantum Materials Database", "slab": {"atoms": 72, "thickness_A": 19.3, "surface_cell": {"a": 5.95, "b": 6.42, "gamma": 90.0}}}, "values": {"surface_energy_J_per_m2": 1.43, "ionisation_energy_eV": 8.19, "electron_affinity_eV": 5.84, "ionisation_energy_hse06_eV": 9.09, "electron_affinity_hse06_eV": 5.63, "gap_at_face_eV": 1.62, "filled_surface_states_above_valence_top_eV": 0.36, "empty_surface_states_below_conduction_bottom_eV": 0.38, "tensile_surface_stress_averaged_over_directions_N_per_m": 1.0, "outer_atoms_move_out_from_slab_middle_A": {"O": 0.04}}, "ground_state": {"method": "r²SCAN", "program": "dft", "energy_above_hull_meV_per_atom": 0, "magnetic_order": "none"}, "notes_on_the_results": {"notes": ["The surface stress isn't converged with thickness: a thinner slab gives 1.4 N/m."]}, "run_times": {"this_property": ["The learned potential PET-OMat, first guess at the structure, which DFT may not use (12 atoms): 11 s on 4 vCPUs (AMD EPYC).", "The learned potential PET-OMat, screening and relaxations of candidate slabs, 4 runs (at most 128 atoms): from 73 s (1 face) to 5.7 min (13 faces) on 16 vCPUs (AMD EPYC), summing to 11 min.", "r²SCAN relaxation in a fixed cell, 4 runs (9 k-points, cell with vacuum): from 13 s (36 atoms, 5 steps) to 24 s (72 atoms, 6 steps) on 16 vCPUs (AMD EPYC), summing to 73 s.", "r²SCAN single point, 9 runs: from 22 s (48 atoms, 16 k-points, cell with vacuum) to 5.7 min (108 atoms, 60 k-points, cell with vacuum) on 16 vCPUs (AMD EPYC), summing to 13 min.", "r²SCAN single point, 7 runs: from 8 s (12 atoms, 128 k-points) to 40 s (36 atoms, 16 k-points, cell with vacuum) on 4 vCPUs (AMD EPYC), summing to 2.4 min.", "r²SCAN single point with band energies, 2 runs (16 k-points, cell with vacuum): 54 s (72 atoms, bands at 22 k-points) and 60 s (60 atoms, bands at 38 k-points) on 16 vCPUs (AMD EPYC).", "r²SCAN single point with band energies, 2 runs (12 atoms, bands at 1 k-point): 7 s (4×4×4 k-mesh) and 8 s (5×5×5 k-mesh) on 4 vCPUs (AMD EPYC).", "HSE06 single point (12 atoms, 5×5×5 k-mesh): 14 s on 16 vCPUs (AMD EPYC).", "HSE06 single point, 2 runs (cell with vacuum): 41 s (48 atoms, 6 k-points) and 43 s (36 atoms, 9 k-points) on 16 vCPUs (AMD EPYC).", "Together these used 7.7 vCPU-hours.", "These runs were for 4 cuts of its faces together."]}}